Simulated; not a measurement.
{"formula": "CaI2", "space_group": "P-3m1", "property": "quasiparticle band gap", "method": {"name": "G₀W₀ from r²SCAN, without phonons or spin–orbit coupling, but for the values that name the coupling", "program": "dft", "known_error": "In our tests on 16 semiconductors with heavy atoms, none an oxide, G₀W₀ from r²SCAN missed the measured band gap by 0.2 eV on average without spin–orbit coupling, and by 0.13 with it."}, "notes": ["For the gap with spin–orbit coupling, each band edge is moved as the coupling moves it in r²SCAN.", "Excitons absorb light below this gap: in our calculations on halides by 0.1 eV in a network with a narrow gap, as in PbI₂, and by 0.5 to 2.3 eV where the gap is wide or the complexes are separate, as in NaCl, LiF and Cs₂TiBr₆.", "The DFT code gives the quasiparticle levels, and our own scripts extrapolate them in plane waves and k-points and interpolate them onto a denser mesh of k-points."], "caution": "The crystal's structure or ground state is in some doubt; see the notes after the results.", "values": {"band_gap_eV": 6.1, "gap_type": "indirect", "valence_top_at": "Γ", "conduction_bottom_at": "M", "least_direct_gap_eV": 6.65, "least_direct_gap_at": "Γ", "numerical_error_eV": 0.06, "quasiparticle_weight_at_valence_top": 0.81, "quasiparticle_weight_at_conduction_bottom": 0.82, "gap_between_the_same_states_in_r²SCAN_eV": 3.94, "gap_between_the_same_states_with_bare_exchange_eV": 11.3, "band_gap_with_spin_orbit_eV": 5.82, "least_direct_gap_with_spin_orbit_eV": 6.37}, "measured": ["Measured: band gap 6.0 eV."], "structure": {"cell": {"a": 4.468, "c": 6.975}, "sites": [["Ca", "1a", 0, 0, 0], ["I", "2d", "1/3", "2/3", 0.254]], "relaxed_in": "r²SCAN+rVV10", "starting_structure": "a calculated one from the Materials Project"}, "ground_state": {"method": "r²SCAN+rVV10", "program": "dft", "energy_above_hull_meV_per_atom": 0, "band_gap_eV": 3.9, "band_gap_with_spin_orbit_eV": 3.62, "magnetic_order": "none"}, "notes_on_the_results": {"notes": ["G₀W₀ starts from r²SCAN without rVV10, whose gap on this structure is 3.94 eV.", "On 64 k-points, with the screening and the empty bands cut off at 100 eV, G₀W₀'s gap is an unconverged 6.02 eV. Extrapolating the mesh, from 32 and 64 points, changes that by −0.01 eV. Extrapolating the basis, by runs with harder PAW files and cutoffs of up to 260 eV on a coarser mesh, and by a remainder that is fitted to higher cutoffs in small cells, changes it by +0.10 eV. The numerical error is about ±0.06 eV, mostly from the basis.", "The remaining notes are on the crystal's structure and ground state.", "Learned potentials relaxed some other structures of this formula and put them higher, and DFT didn't calculate them, so one may still be lower."]}, "run_times": {"this_property": ["G₀W₀@r²SCAN quasiparticle energies with their ground state, 6 runs (3 atoms): from 8 s (2×2×2 k-mesh, 296 bands, 100 eV screening cutoff) to 29 s (2×2×2 k-mesh, 1,170 bands, 260 eV screening cutoff) on 4 vCPUs (Intel Xeon), summing to 90 s.", "r²SCAN+rVV10 single point with band energies (3 atoms, 100 k-points, bands at 9 k-points): 6 s on 4 vCPUs (AMD EPYC).", "r²SCAN single point, 2 runs (3 atoms): 6 s (100 k-points) and 8 s (450 k-points) on 4 vCPUs (Intel Xeon).", "r²SCAN single point with band energies, 3 runs (3 atoms, 100 k-points): from 6 s (bands at 1 k-point) to 9 s (bands at 69 k-points) on 4 vCPUs, summing to 22 s.", "r²SCAN+SOC single point with band energies (3 atoms, 100 k-points, with a search for the band edges over many further k-points): 4 s on 16 vCPUs (AMD EPYC).", "r²SCAN+rVV10 single point with band energies (3 atoms, 100 k-points, bands at 1 k-point): 5 s on 4 vCPUs (AMD EPYC).", "Together these used 10 vCPU-minutes."]}}